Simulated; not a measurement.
{"property": "formation energy and charge levels of a defect in a 2D semiconductor or insulator", "host": "monolayer GaSe (GaSe type)", "formula": "GaSe", "defect": "Cr on a site of Ga", "symbol": "Cr_Ga", "series": ["Atoms on a site of Ga, in monolayer GaSe, with what is put in changing", "Monolayers with Cr on the site of a cation, with the host changing"], "method": "Plane-wave PAW DFT in our DFT code, on a free-standing monolayer that repeats only in its plane, with no symmetry and no vibrations. r²SCAN+rVV10 made 102 rough relaxations in a cell of 48 sites at one k-point, from different sites, remade bonds, random moves and net spins, and from the lowest neutral shapes among 120 relaxations in a learned potential. The search had no starts from the learned potential PET-MAD. In 3,051 other cases its starts gave a neutral form over 0.1 eV (4% of a typical gap) below the other first starts' in 1.0%, and such a form of another defect in 2.4%. That test covered only neutral states. r²SCAN+rVV10 relaxed the lowest few at each charge in the main cell of 144 sites at Γ, and HSE06, which has no dispersion here, relaxed the lowest few of those, and each charge's shape at the next. r²SCAN+rVV10 also tried HSE06's lowest. rev-vdW-DF2 relaxed only r²SCAN+rVV10's lowest, or failing that HSE06's. Each of these three functionals has its own lattice, which is held. Forces were brought under 0.025 eV/Å. The charges from −2 to +2 were tried. The screened hybrid is a single point on HSE06's structure. It is r²SCAN with a share of exact exchange that follows the sheet's calculated screening, from 13% at short range to 100% at long range. Spin–orbit coupling is only in the values that name it, which are single points with any moment along the normal. Each listed charge's lowest state in the main cell was tested by our DFT code's search for lower electronic states. A charged cell is corrected to a lone defect by our own form of the dielectric-slab correction (after Komsa and others, Phys. Rev. X 4, 031044), with r²SCAN+rVV10's static polarisabilities and the far atoms' potentials. The large cell has 256 sites.", "lab_check_and_known_error": "This kind missed its lab check for levels, sites and ionisation energies, and passed it for the type of doping. The levels were measured by tunnelling in Mo and W dichalcogenides on substrates, while these sheets are free, and are themselves uncertain by 0.1 to 0.35 eV. With spin–orbit shifts added, HSE06's one-electron levels missed 21 measured depths by 0.30 eV on average (14% of the gap, against a mark of 10%), mostly by being shallower, and ordered 87% of clearly different pairs rightly. Its charge transition levels missed 12 by 0.29 eV (15%), the screened hybrid's by 0.27 (14%), and both ordered only 55% rightly. HSE06 had the measured type of doping in 24 of 26 cases, and the site, shape or spin in 10 of 14, some of them measured on thicker crystals, and two hosts' ionisation energies missed by 3% on average. Before doubtful measurements were set aside those were 25 of 29, 10 of 15 and, for three hosts, 6%. No formation energy was checked against a measurement. In r²SCAN+rVV10, and mostly in Mo and W dichalcogenides, a cell about twice as large moved formation energies and levels by 0.02 eV on average (under 1% of the mean energy or gap), though a shallow carrier's can move by 0.2. In that functional VASP repeated 49 formation energies to 0.02 eV on average (0.7% of their mean size), and 99 levels to under 0.01 eV (0.3% of the gap). In 59 cases from across this kind, a search with three times the starts found an HSE06 state that was over 0.1 eV lower (4% of a typical gap) at 10 of 195 charges, by up to 0.85 eV, though at none in a Mo or W dichalcogenide.", "definitions": "A defect counts as named while its guests stay near their sites and no other atom leaves its own by most of a bond. Other defects of the same atoms, such as swaps, weren't searched in full. Charge transition levels are thermodynamic, between the lowest shapes and spins found at each charge, and include the weakly screened energy of charging a sheet in vacuum. Of the band gaps, only the screened hybrid's and G₀W₀'s have that energy too, so a level just beyond another method's edge (a negative depth) can be inside a free sheet's gap. The screened hybrid's depths can be a few tenths of an eV too large, as its gap is mostly wider than G₀W₀'s and lacks spin–orbit coupling. A substrate or a dielectric would narrow the gap, and make donors and acceptors shallower. A carrier spreads over the cell if its mean weight on the outer half of the atoms is over 60% of that on all. A charge that is only such a carrier isn't counted, and a method that doesn't hold a charge has no value for its levels. A defect that is positive at mid-gap acts as a donor, and one that is negative as an acceptor, while a neutral one may still be a deep trap. There two charges are given where a level lies within 0.1 eV, and a neutral defect's spread carrier counts as given up. The screening length is 2π times the in-plane polarisability. One-electron levels are Kohn–Sham eigenvalues above that method's valence band, aligned by the far atoms with no charge correction. They're among the ten bands on either side of the last filled one, less those that spread over the cell. Without spin or spin–orbit coupling each holds two electrons. HSE06's solid reservoirs have r²SCAN+rVV10's cells, which are scaled to its own minimum unless they hold layers, chains or molecules. In a limit that is rich in one of the host's elements, the monolayer sets the other's, and no further compound is considered. A method in which the monolayer is unstable against its elements has no such limits. Heights count from the bent sheet, and nearest atoms are in Å from the defect's middle, with z along the normal. Moments are Hirshfeld's. A small v is a vacancy.", "notes": ["The functionals differ over magnetic metals, and HSE06 suits them least, so formation energies from metallic Cr are less sure, though the levels don't rest on that. In HSE06, r²SCAN+rVV10 and rev-vdW-DF2 that metal has 3.2, 2.4 and 0.7 μB, and a cohesion of 2.8, 3.7 and 4.3 eV an atom.", "Cr_Ga(+1) is counted, in r²SCAN+rVV10 and the runs that start from it, with a net spin of 2 μB and another shape. There: One Cr lies 0.22 Å outwards from a site of Ga, with 3 Se at 2.34 Å and 1 Ga at 2.58 Å.", "At the charge +2, HSE06 didn't hold a further hole at the defect.", "In the screened hybrid the charge -2 is stable over less than 0.15 eV, which is within the method's error."], "host_values": {"lattice_constants_Å": {"HSE06": [3.776], "r²SCAN+rVV10": [3.751], "rev-vdW-DF2": [3.793]}, "bonds_in_HSE06_Å": {"Ga–Ga": [2.46], "Ga–Se": [2.47]}, "band_gap_eV": {"HSE06": 2.85, "screened hybrid": 3.74, "r²SCAN+rVV10": 2.59, "rev-vdW-DF2": 1.86, "r²SCAN+rVV10 with spin–orbit coupling": 2.57, "G₀W₀ from r²SCAN, on HSE06's structure": 3.68}, "valence_band_from_the_vacuum_eV": {"HSE06": -6.31, "screened hybrid": -6.79, "r²SCAN+rVV10": -6.08, "rev-vdW-DF2": -6.02, "r²SCAN+rVV10 with spin–orbit coupling": -6.06}, "static_screening_length_in_r²SCAN+rVV10_Å": 37.5, "carriers_trapped_by_the_perfect_sheet": {"about": "In the same cells and methods, the sheet with no defect was searched for a pair of holes or of electrons that traps itself, from joined atoms and broken bonds, and in HSE06 for a single carrier, from a few distortions. A positive depth means that they are lower trapped than in the band, and a negative one that the state is metastable. No barrier to trapping was calculated, and none of this was checked against a measurement.", "states": [{"carriers": "two electrons", "structure_in_HSE06": "One Ga lies 0.44 Å inwards and 0.91 Å sideways from a site of Ga, with 2 Ga at 2.42 and 2.65 Å and 2 Se at 2.49 Å. From it, that site's other neighbours are 1 Se at 3.48 Å. One Ga lies 0.45 Å inwards and 0.92 Å sideways from a site of Ga, with 2 Ga at 2.42 and 2.65 Å and 2 Se at 2.48 and 2.50 Å. From it, that site's other neighbours are 1 Se at 3.50 Å. Those two sites are 4.51 Å apart.", "transition": "(0/-2)", "below_the_conduction_band_eV": {"HSE06": -0.55, "screened hybrid": -0.11, "r²SCAN+rVV10": -0.57}}, {"carriers": "a hole", "structure_in_HSE06": "No bond is made or broken. The largest moment is 0.08 μB, on Se.", "transition": "(+1/0)", "above_the_valence_band_eV": {"HSE06": -0.27, "screened hybrid": 0.17}}, {"carriers": "two holes", "structure_in_HSE06": "Of the host's atoms, these have drawn apart: Ga–Ga from 2.46 to 4.26 Å.", "transition": "(+2/0)", "above_the_valence_band_eV": {"HSE06": -0.57, "screened hybrid": -0.21, "r²SCAN+rVV10": -0.91}}]}, "formation_energy_eV_per_formula_unit": {"HSE06": -1.42, "r²SCAN+rVV10": -1.26, "rev-vdW-DF2": -1.06}}, "formation_energy_when_neutral_eV": {"from bcc Cr and solid Ga (Cmce)": {"HSE06": 1.4, "r²SCAN+rVV10": 1.57, "rev-vdW-DF2": 1.92, "r²SCAN+rVV10 in the large cell": 1.59}, "on the two limits": "They are lower bounds, since a guest's own compounds with the host's elements may form first, which can raise them by several eV.", "Ga-rich, with Cr from bcc Cr": {"HSE06": 1.4, "r²SCAN+rVV10": 1.57, "rev-vdW-DF2": 1.92}, "Se-rich, with Cr from bcc Cr": {"HSE06": -0.02, "r²SCAN+rVV10": 0.31, "rev-vdW-DF2": 0.87}}, "charge_with_the_Fermi_level_at_mid_gap": {"HSE06": "0 or -1", "screened hybrid": "0 or -1", "r²SCAN+rVV10": "0 or -1", "rev-vdW-DF2": "0"}, "charges_stable_within_the_gap": {"HSE06": [1, 0, -1], "screened hybrid": [1, 0, -1, -2]}, "charge_transition_levels": [{"transition": "(+1/0)", "caution": "Some of these results are doubtful; see the notes after them.", "from_the_vacuum_eV": {"HSE06": -6.09, "screened hybrid": -6.34, "r²SCAN+rVV10": -6.07, "rev-vdW-DF2": -5.86, "r²SCAN+rVV10 with spin–orbit coupling": -6.07, "r²SCAN+rVV10 in the large cell": -6.1}, "above_the_valence_band_eV": {"HSE06": 0.22, "screened hybrid": 0.46, "r²SCAN+rVV10": 0.01, "rev-vdW-DF2": 0.16, "r²SCAN+rVV10 with spin–orbit coupling": -0.01, "r²SCAN+rVV10 in the large cell": -0.02}, "below_the_conduction_band_eV": {"HSE06": 2.63, "screened hybrid": 3.28, "r²SCAN+rVV10": 2.58, "rev-vdW-DF2": 1.7, "r²SCAN+rVV10 with spin–orbit coupling": 2.58, "r²SCAN+rVV10 in the large cell": 2.61}, "notes_on_the_results": {"caution": ["At the charge +1, r²SCAN+rVV10 has another shape or spin than HSE06, and rev-vdW-DF2 starts from that."]}}, {"transition": "(0/-1)", "from_the_vacuum_eV": {"HSE06": -4.89, "screened hybrid": -4.9, "r²SCAN+rVV10": -4.7, "rev-vdW-DF2": -4.69, "r²SCAN+rVV10 with spin–orbit coupling": -4.69, "r²SCAN+rVV10 in the large cell": -4.71}, "above_the_valence_band_eV": {"HSE06": 1.42, "screened hybrid": 1.89, "r²SCAN+rVV10": 1.38, "rev-vdW-DF2": 1.33, "r²SCAN+rVV10 with spin–orbit coupling": 1.36, "r²SCAN+rVV10 in the large cell": 1.37}, "below_the_conduction_band_eV": {"HSE06": 1.43, "screened hybrid": 1.85, "r²SCAN+rVV10": 1.21, "rev-vdW-DF2": 0.54, "r²SCAN+rVV10 with spin–orbit coupling": 1.21, "r²SCAN+rVV10 in the large cell": 1.22}}, {"transition": "(-1/-2)", "from_the_vacuum_eV": {"HSE06": -3.19, "screened hybrid": -3.18, "r²SCAN+rVV10": -3.18, "rev-vdW-DF2": -3.34, "r²SCAN+rVV10 with spin–orbit coupling": -3.18, "r²SCAN+rVV10 in the large cell": -3.18}, "above_the_valence_band_eV": {"HSE06": 3.12, "screened hybrid": 3.62, "r²SCAN+rVV10": 2.9, "rev-vdW-DF2": 2.68, "r²SCAN+rVV10 with spin–orbit coupling": 2.88, "r²SCAN+rVV10 in the large cell": 2.9}, "below_the_conduction_band_eV": {"HSE06": -0.28, "screened hybrid": 0.12, "r²SCAN+rVV10": -0.31, "rev-vdW-DF2": -0.81, "r²SCAN+rVV10 with spin–orbit coupling": -0.31, "r²SCAN+rVV10 in the large cell": -0.31}}], "agreement_of_the_methods": "HSE06, r²SCAN+rVV10 and rev-vdW-DF2 agree on the sign of the formation energy from the elements, and span 0.52 eV, or 27% of the largest. HSE06, screened hybrid, r²SCAN+rVV10 and rev-vdW-DF2 agree on its charge at mid-gap, though a level lies close to there. From the vacuum, the 4 functionals' (+1/0) levels span 0.48 eV, or 17% of HSE06's gap. From the vacuum, the 4 functionals' (0/-1) levels span 0.21 eV, or 7% of HSE06's gap. From the vacuum, the 4 functionals' (-1/-2) levels span 0.16 eV, or 6% of HSE06's gap.", "states": [{"charge": 1, "method": "HSE06", "net_spin_μB": 4, "structure": "One Cr lies 0.91 Å outwards and 0.20 Å sideways from a site of Ga, with 3 Se at 2.44 Å. From it, that site's other neighbours are 1 Ga at 4.18 Å.", "largest_moments_μB": ["Cr 3.83"], "Bader_charges_e": ["Cr +1.08"], "one_electron_levels_in_the_gap_eV": {"HSE06": ["1.69: up, empty, 61% on Cr, 28% on Se, 11% on Ga", "2.34: up, empty, 48% on Ga, 42% on Se, 10% on Cr", "2.62: up, empty, 54% on Ga, 46% on Se", "2.29: down, empty, 48% on Ga, 40% on Se, 11% on Cr", "2.61: down, empty, 52% on Ga, 47% on Se"], "r²SCAN+rVV10 with spin–orbit coupling": ["0.49: empty", "0.54: empty", "1.11: empty", "1.64 (×2): empty", "1.92 (×2): empty", "2.16: empty"]}, "charge_correction_eV": 0.75, "nearest_atoms": ["Cr 0.00 0.00 2.13", "Se -0.27 2.38 2.56", "Se 1.93 -1.43 2.56", "Se -2.11 -1.22 2.41", "Ga -0.19 -0.11 -2.04", "Ga 1.70 3.22 1.34", "Ga 3.63 -0.14 1.34", "Ga -3.95 -0.07 1.28", "Ga -2.03 -3.39 1.28"], "next_states_found": [{"higher_by_eV": {"HSE06": 0.09}, "net_spin_μB": 4, "structure": "One Se lies 1.12 Å inwards and 0.32 Å sideways from a site of Se, with 3 Ga at 2.33 and 2.63 (×2) Å and 1 Cr at 2.74 Å. One Cr lies 0.12 Å inwards and 0.32 Å sideways from a site of Ga, with 4 Se at 2.50 (×2), 2.56 and 2.74 Å. From it, that site's other neighbours are 1 Ga at 3.19 Å. Those two sites are 4.22 Å apart. The sheet bends by 0.2 Å across the cell."}, {"higher_by_eV": {"HSE06": 0.3}, "net_spin_μB": 2, "structure": "One Cr lies 0.19 Å outwards from a site of Ga, with 3 Se at 2.37 Å and 1 Ga at 2.69 Å. Its moments are opposed (a broken-symmetry state), so this isn't a true gap between multiplets."}]}, {"charge": 0, "method": "HSE06", "net_spin_μB": 3, "structure": "One Cr lies 0.34 Å outwards and 0.13 Å sideways from a site of Ga, with 3 Se at 2.44 Å and 1 Ga at 2.64 Å.", "largest_moments_μB": ["Cr 3.37", "Ga -0.16", "Se -0.07", "Se -0.07", "Se -0.06", "Se -0.05"], "Bader_charges_e": ["Cr +1.04"], "one_electron_levels_in_the_gap_eV": {"HSE06": ["1.68: up, empty, 53% on Cr, 31% on Se, 16% on Ga", "1.76: up, empty, 39% on Se, 35% on Cr, 26% on Ga"], "r²SCAN+rVV10 with spin–orbit coupling": ["0.23: filled", "1.02: empty", "1.49: empty", "2.25: empty", "2.50: empty", "2.53: empty"]}, "nearest_atoms": ["Cr 0.00 0.00 1.63", "Ga -0.10 -0.06 -1.01", "Se -2.00 -1.16 2.38", "Se 1.89 -1.32 2.43", "Se -0.20 2.30 2.43", "Ga 1.77 3.24 1.26", "Ga 3.69 -0.09 1.26", "Ga -3.89 -0.03 1.26", "Ga -1.97 -3.36 1.26"], "next_states_found": [{"higher_by_eV": {"HSE06": 0.36}, "net_spin_μB": 5, "structure": "One Cr lies 0.13 Å outwards from a site of Ga, with 3 Se at 2.52 Å and 1 Ga at 2.77 Å."}]}, {"charge": -1, "method": "HSE06", "net_spin_μB": 4, "structure": "One Cr lies 0.34 Å outwards from a site of Ga, with 3 Se at 2.52 Å and 1 Ga at 2.57 Å.", "largest_moments_μB": ["Cr 3.82"], "Bader_charges_e": ["Cr +0.94"], "one_electron_levels_in_the_gap_eV": {"HSE06": ["0.08 (×2): up, filled, 63% on Se, 36% on Ga", "0.49 (×2): up, filled, 48% on Cr, 42% on Se, 10% on Ga", "2.52: up, empty, 51% on Cr, 29% on Se, 20% on Ga", "0.07 (×2): down, filled, 64% on Se, 36% on Ga", "0.28: down, filled, 54% on Se, 34% on Ga, 12% on Cr"], "r²SCAN+rVV10 with spin–orbit coupling": ["0.05 (×4): filled", "0.20 (×2): filled", "0.25: filled", "1.07 (×2): filled", "1.88: empty"]}, "charge_correction_eV": 0.73, "nearest_atoms": ["Cr 0.00 0.00 1.66", "Ga 0.01 0.00 -0.91", "Se 2.05 -1.19 2.51", "Se 0.00 2.37 2.52", "Se -2.06 -1.19 2.53", "Ga 1.87 3.28 1.29", "Ga -1.91 -3.26 1.30", "Ga -3.78 -0.02 1.30", "Ga 3.78 -0.03 1.29", "Ga -1.87 3.29 1.29", "Ga 1.91 -3.27 1.29"]}, {"charge": -2, "method": "HSE06", "net_spin_μB": 5, "structure": "One Cr lies 0.21 Å outwards from a site of Ga, with 1 Ga at 2.54 Å and 3 Se at 2.59 Å.", "largest_moments_μB": ["Cr 4.25", "Ga 0.12", "Se 0.06", "Se 0.06", "Se 0.06"], "Bader_charges_e": ["Cr +0.69"], "one_electron_levels_in_the_gap_eV": {"HSE06": ["0.03: up, filled, 63% on Se, 36% on Ga", "0.14 (×2): up, filled, 64% on Se, 36% on Ga", "0.59 (×2): up, filled, 79% on Cr, 14% on Se, 7% on Ga", "1.45 (×2): up, filled, 61% on Cr, 26% on Se, 14% on Ga", "1.55: up, filled, 49% on Cr, 33% on Se, 19% on Ga", "0.05: down, filled, 63% on Se, 36% on Ga", "0.15 (×2): down, filled, 64% on Se, 36% on Ga", "0.61: down, filled, 50% on Se, 38% on Ga, 11% on Cr"], "r²SCAN+rVV10 with spin–orbit coupling": ["0.04 (×2): filled", "0.13 (×4): filled", "0.57: filled", "1.05 (×2): filled", "1.64 (×2): filled", "1.76: filled"]}, "charge_correction_eV": 2.95, "nearest_atoms": ["Cr 0.00 0.00 1.50", "Ga 0.00 0.00 -1.04", "Se -2.02 -1.17 2.62", "Se 0.00 2.33 2.63", "Se 2.01 -1.17 2.63", "Ga -1.78 3.20 1.28", "Ga 3.67 -0.06 1.29", "Ga 1.88 -3.15 1.28", "Ga 1.78 3.20 1.28", "Ga -3.67 -0.06 1.28", "Ga -1.89 -3.15 1.28"]}], "lowest_neutral_shapes_of_the_search": [{"method": "r²SCAN+rVV10, roughly, in the small cell", "above_the_lowest_eV": 0.0, "net_spin_μB": 3, "structure": "One Cr lies 0.33 Å outwards and 0.11 Å sideways from a site of Ga, with 3 Se at 2.41 Å and 1 Ga at 2.55 Å."}, {"method": "r²SCAN+rVV10, roughly, in the small cell", "above_the_lowest_eV": 0.41, "net_spin_μB": 3, "structure": "One Cr lies 0.33 Å inwards and 0.36 Å sideways from a site of Ga, with 1 Ga at 2.47 Å and 4 Se at 2.49 (×2), 2.50 and 2.81 Å. The sheet bends by 0.2 Å across the cell."}, {"method": "r²SCAN+rVV10, roughly, in the small cell", "above_the_lowest_eV": 0.6, "net_spin_μB": 5, "structure": "One Cr lies 0.20 Å sideways from a site of Ga, with 3 Se at 2.50 Å and 1 Ga at 2.67 Å."}, {"method": "r²SCAN+rVV10, roughly, in the small cell", "above_the_lowest_eV": 0.67, "net_spin_μB": 5, "structure": "One Cr lies 0.45 Å inwards and 0.45 Å sideways from a site of Ga, with 4 Se at 2.52, 2.60 (×2) and 2.80 Å and 1 Ga at 2.61 Å. The sheet bends by 0.1 Å across the cell."}], "run_times": ["r²SCAN+rVV10 single point in our DFT code (48 atoms): 17 s on 4 vCPUs (AMD EPYC).", "r²SCAN+rVV10 rough relaxations of the search, up to eight in turn, in our DFT code, 21 runs (48 atoms): 83 to 1,868 s each on 4 vCPUs (AMD EPYC 9755).", "relaxations with a learned potential, and not DFT (48 atoms): 2 s on one shared H100.", "r²SCAN+rVV10 single point in our DFT code, 6 runs (144 atoms): 64 to 564 s each on 16 vCPUs (AMD EPYC, AMD EPYC 9755, AMD EPYC 9845).", "r²SCAN+rVV10 relaxation in our DFT code, 12 runs (144 atoms): 412 to 1,110 s each on 16 vCPUs (AMD EPYC 9755).", "HSE06 single point in our DFT code (144 atoms): 14 s on one H200.", "HSE06 relaxation in our DFT code, 18 runs (144 atoms): 23 to 61 s each on one H100.", "HSE06 search for a lower electronic state in our DFT code, 5 runs (144 atoms): 73 to 84 s each on one H100.", "r²SCAN+rVV10 search for a lower electronic state in our DFT code, 4 runs (144 atoms): 759 to 1,264 s each on 16 vCPUs (AMD EPYC 9755).", "screened hybrid single point in our DFT code (144 atoms): 48 s on one H200.", "screened hybrid single point with a search for a lower electronic state in our DFT code, 4 runs (144 atoms): 174 to 219 s each on one H100.", "rev-vdW-DF2 single point in our DFT code (144 atoms): 47 s on 16 vCPUs (AMD EPYC).", "rev-vdW-DF2 relaxation with a search for a lower electronic state in our DFT code, 4 runs (144 atoms): 493 to 627 s each on 16 vCPUs (AMD EPYC 9755).", "r²SCAN+rVV10 spin–orbit single point in our DFT code (144 atoms): 16 s on one H200.", "r²SCAN+rVV10 spin–orbit single point with a search for a lower electronic state in our DFT code, 4 runs (144 atoms): 49 to 82 s each on one H100.", "r²SCAN+rVV10 single point in our DFT code (256 atoms): 174 s on 32 vCPUs (AMD EPYC).", "r²SCAN+rVV10 relaxation in our DFT code, 4 runs (256 atoms): 37 to 41 s each on one H100."]}